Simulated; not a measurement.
{"formula": "La2AgAl6Si4", "space_group": "R-3m", "property": "optical response and colour of a metal", "method": {"name": "r²SCAN", "program": "dft", "known_error": "In our tests on 21 metals, its reflectance near 633 nm missed the measured one by 4 percentage points in the median, but by 19 to 28 in copper, TiN and AuAl₂, and in an earlier test by 38 in VN."}, "notes": ["The spectrum is that of independent particles, without local fields or spin–orbit coupling. The free electrons' damping isn't calculated, but taken as 0.1 eV. The transitions between bands are smeared by 0.1 eV, and their lifetimes, which would smooth peaks and dips, are left out.", "A reflectance is a flat surface's at normal incidence, and the colour is that of its mirror reflection in daylight. They and ε are means over polarisations. The film is free-standing and has that mean ε, and the sunlight is AM1.5G. The sphere is far smaller than the wavelength, and a value for a range is a mean over photon energy.", "r²SCAN misplaces the f levels of La, so the transitions from or to them are unreliable.", "The lowest plasmon is taken as the first energy at which ε₁ rises through zero with an ε₂ under 2, or under 5 if that zero is sharp. The strongest peak of energy loss can lie far higher. Over 8 eV ε₁ often grazes zero, so the plasmon can be many eV wide, and another zero could have counted. Its energy hasn't been tested against measurement."], "values": {"unscreened_plasma_energy_of_free_electrons_eV": 3.78, "least_unscreened_plasma_energy_over_polarisations_eV": 1.61, "polarisation_of_plasmon_and_onset": "across c", "lowest_plasmon_eV": 14.28, "interband_onset_eV": null, "reflectance_percent": {"450 nm": 49, "550 nm": 48, "633 nm": 49, "650 nm": 50}, "permittivity_at_633_nm": {"ε1": 7.0, "ε2": 19}, "interband_ε2": {"0.5 eV": 18, "0.75 eV": 25, "1 eV": 19, "1.25 eV": 14, "1.5 eV": 14, "2 eV": 18, "3 eV": 19, "5 eV": 8.0}, "colour_CIELAB": {"L*": 75, "a*": 0, "b*": -1, "C*": 1}, "sunlight_absorbed_by_an_opaque_piece_percent": 49, "daylight_through_a_10_nm_film_percent": 23, "width_of_hyperbolic_range_eV": 0.15, "absorption_of_a_small_sphere_in_water_um2_per_um3": {"400 to 700 nm": 11, "700 to 1350 nm": 5.9}, "mean_interband_ε2_from_800_to_2500_nm": 18}, "structure": {"cell": {"a": 4.224, "c": 53.01}, "sites": [["La", "6c", 0, 0, 0.4335], ["Ag", "3a", 0, 0, 0], ["Al", "6c", 0, 0, 0.0495], ["Al", "6c", 0, 0, 0.1844], ["Al", "6c", 0, 0, 0.3178], ["Si", "6c", 0, 0, 0.1367], ["Si", "6c", 0, 0, 0.2694]], "relaxed_in": "r²SCAN", "starting_structure": "a guess, made by putting other elements into a structure that a learned potential had relaxed, and scaling its cell"}, "ground_state": {"method": "r²SCAN", "program": "dft", "energy_above_hull_meV_per_atom": 12, "magnetic_order": "none"}, "notes_on_the_results": {"notes": ["The free electrons' plasma energy is 3.78 eV (4.5 across c and 1.6 along c). The plasmon is given for light polarised across c, where the crystal conducts best. That polarisation's ε₁ first rises through zero at 1.17 eV, but with an ε₂ of 13 that is too damped to count as a plasmon. The lowest zero that is sharp, or has little loss, is the plasmon at 14.28 eV.", "Up to 8 eV, the mean ε₂ of the transitions between bands has local peaks of 25 at 0.8 eV, 21 at 1.8 eV and 22 at 3.7 eV. For light polarised across c, the ε₂ of the transitions between bands is already over 1 at 0.3 eV, the lowest energy that is looked at, so no onset is given. A clear window, in which it stays under 1 just above the plasmon, is looked for only where the plasmon lies under 5 eV.", "Between 0.5 and 5 eV, a small sphere of it in water absorbs with its most prominent peak at 1.20 eV, where its cross-section for each volume is 7.6 μm² per μm³ and ε is 1.0 + 13i for the polarisation that absorbs most. By 5 eV that cross-section has risen further, to 54. The sphere's plasmon needs ε₁ near −3.5 and a small ε₂.", "From 0.47 eV to 0.62 eV the crystal is hyperbolic: ε₁ is negative for one polarisation and positive for another, and in both larger in size than ε₂. The loss matters least at 0.53 eV, where ε is −45 + 32i across c and 27 + 19i along c. Its lower end is set by the positive ε₁, and just beyond it ε is 19 + 19i along c. Its upper end is set by the negative ε₁, and just beyond it ε is −27 + 28i across c."]}, "run_times": {"this_property": ["r²SCAN single point with independent-particle optics (13 atoms, 200 k-points, 141 bands, k·p interpolation between the k-points): 85 s on 4 vCPUs (AMD EPYC)."]}}